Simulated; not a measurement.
{"formula": "MnHfSb2O8", "space_group": "Cmmm", "property": "relaxed structure and formation energy", "method": {"name": "r²SCAN+U (U = 1.7 eV on Mn)", "program": "dft", "known_error": "On oxides and halides with a U in our tests, it missed measured formation enthalpies by 0.03 eV per atom and volumes by 1% on average. Its competing phases and elements may have used one too. Put on one zero, their energies agreed within 0.13 meV per atom in nine of ten, but about one magnetic run in fifty ended in another state."}, "notes": ["A learned potential took the relaxation's first steps, and DFT finished it. No distortion of lower symmetry was looked for, except any that an order of spins or orbitals brings, so the crystal may be unstable against one.", "The values with spin–orbit coupling rest on a further run, with no atom moved and the spins started along c. All the others leave it out.", "The hull is built from a list of measured and predicted phases of these elements, in the same method. Most of those were relaxed by a learned potential and then loosely by DFT, which in a few left the potential's cell as it was.", "The energies of the metals with a U, and of O₂, F₂ and Cl₂, each have a shift that is fitted to measured formation enthalpies.", "A label such as O1 counts that element's sites, in the structure's order.", "Our list of phases has no other structure of this formula, so none was compared.", "Its gap is called direct or indirect in the zone of the magnetic cell, which is twice as large as the crystal's primitive cell and folds its bands.", "In our tests on oxides of divalent Mn or Ni, the gap in r²SCAN with a U was mostly too narrow, by up to 1.8 eV.", "r²SCAN+U can choose the wrong magnetic order, or give one to a crystal that really has none."], "values": {"formation_energy_eV_per_atom": -2.289, "energy_above_hull_meV_per_atom": 29, "band_gap_eV": 0.88, "gap_is_direct": false, "least_direct_gap_eV": 1.01, "density_g_per_cm3": 6.94, "volume_Å3_per_atom": 12.05, "magnetic_order": "antiferromagnetic", "kind_of_order_is_decided_in_this_method": true, "net_moment_μB_per_formula_unit": 0.0, "formation_energy_with_spin_orbit_eV_per_atom": -2.281, "band_gap_with_spin_orbit_eV": 0.89, "dimensions_of_bonding": 3, "is_polar": false, "nearest_neighbours_Å": {"Sb–O": 1.95, "Hf–O": 2.05, "Mn–O": 2.15}, "neighbours": {"Mn": "6 O (4 at 2.15 and 2 at 2.17 Å) [MnO₆ octahedron, angles 81 to 99°]", "Hf": "6 O (4 at 2.05 and 2 at 2.14 Å) [HfO₆ octahedron, angles 86 to 94°]", "Sb": "6 O (2 at 1.95, 2 at 2.01 and 2 at 2.06 Å) [SbO₆ octahedron, angles 79 to 101°]", "O1": "2 Sb at 2.01 Å and 1 Mn at 2.17 Å", "O2": "2 Sb at 2.06 Å and 1 Hf at 2.14 Å", "O3": "1 Sb at 1.95 Å, 1 Hf at 2.05 Å and 1 Mn at 2.15 Å"}, "shortest_distances_of_other_pairs_Å": {"Sb–Sb": 3.1, "Mn–Hf": 3.14, "Mn–Sb": 3.68, "Hf–Sb": 3.7}, "lowest_mixture_of_other_formulas": [{"formula": "MnSb2O6", "space_group": "P321", "share_of_atoms": 0.75, "formation_energy_eV_per_atom": -1.791, "structure_is_from": "the Materials Project"}, {"formula": "HfO2", "space_group": "P2_1/c", "share_of_atoms": 0.25, "formation_energy_eV_per_atom": -3.9, "structure_is_from": "the Materials Project"}], "energy_above_that_mixture_meV_per_atom": 29}, "structure": {"cell": {"a": 6.668, "b": 6.902, "c": 6.286}, "sites": [["Mn", "2a", 0, 0, 0], ["Hf", "2d", 0, 0, 0.5], ["Sb", "4l", 0, 0.5, 0.2463], ["O", "4i", 0, 0.3145, 0], ["O", "4j", 0, 0.3108, 0.5], ["O", "8o", 0.2084, 0, 0.261]], "relaxed_in": "r²SCAN+U (U = 1.7 eV on Mn)", "before_relaxation": {"source": "a calculated one from the Alexandria database", "space_group": "Cmmm", "cell": {"a": 6.729, "b": 6.975, "c": 6.351}, "sites": [["Mn", "2a", 0, 0, 0], ["Hf", "2d", 0, 0, 0.5], ["Sb", "4l", 0, 0.5, 0.2468], ["O", "4i", 0, 0.3141, 0], ["O", "4j", 0, 0.3097, 0.5], ["O", "8o", 0.2068, 0, 0.2624]]}}, "notes_on_the_results": {"notes": ["Through its 6 O, Mn shares edges with 2 Hf, and corners with 8 Sb. Through its 6 O, Hf shares edges with 2 Mn, and corners with 8 Sb. Through its 6 O, Sb shares edges with 2 Sb, and corners with 4 Mn and 4 Hf.", "The formation energy is relative to Mn's fitted energy, hcp Hf, rhombohedral Sb and O₂'s fitted energy.", "Occupations of the d shells' natural orbitals, out of 1 for each spin, with U = 1.7 eV on Mn: Mn, majority 1.00 × 2, 0.99 × 2, 0.98 and minority 0.10, 0.09, 0.03 × 2, 0.02."]}, "run_times": {"relaxation_and_ground_state": ["The learned potential PET-OMat, first guess at the structure, which DFT may not use (12 atoms): 9 s on 4 vCPUs (Intel Xeon).", "r²SCAN+U single point, 6 runs (12 atoms, spin-polarised): from 10 s (72 k-points) to 24 s (256 k-points) on 4 vCPUs (AMD EPYC), summing to 85 s.", "r²SCAN+U single point, 6 runs (24 atoms, spin-polarised): from 9 s (72 k-points, light settings) to 24 s (128 k-points) on 16 vCPUs (AMD EPYC), summing to 87 s.", "r²SCAN+U relaxation (12 atoms, 144 k-points, spin-polarised, 5 steps): 13 s on 16 vCPUs (AMD EPYC).", "r²SCAN+U single point with band energies, 3 runs (24 atoms, spin-polarised): from 17 s (40 k-points, bands at 12 k-points) to 46 s (128 k-points, bands at 132 k-points) on 16 vCPUs (AMD EPYC), summing to 87 s.", "r²SCAN+U+SOC single point with band energies (24 atoms, 40 k-points, bands at 12 k-points): 2.8 min on 16 vCPUs (AMD EPYC).", "Together these used 1.7 vCPU-hours."]}}